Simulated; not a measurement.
{"film": "amorphous In–Ga–Zn oxide (In:Ga:Zn = 1:4:1)", "defect": "one added H", "method": "Plane-wave PAW DFT in VASP 6.6.1, with the potentials In_d, Ga_d_GW, Zn, O and H, at 450 eV, in a periodic amorphous cell of about 72 metal atoms, made self-consistent at the one k-point (¼, ¼, ¼). Each run begins with a rough one in PBEsol, which in a charged cell gives a BRMIX warning, as it starts from neutral atoms. Every run is a single point at a structure that r²SCAN relaxed in our DFT code, in a cell that a learned potential had quenched. A defect's structure is a minimum from a search about one site. It needn't be the lowest there, nor its charge the stable one. The cell has one defect for about 100 O, and a uniform background cancels any charge. Its O are matched to the perfect film's by the least movement, which also names any vacant site, and a distance from the defect is from the nearest of that site and its H. r²SCAN and LAK are meta-GGAs, and HSE06 is a screened hybrid. A shift is a core electron's binding energy, as XPS sees it, less its element's mean in the perfect cell. An initial-state shift has no hole, and is that of the depth of r²SCAN's 1s level, for the metals too. A shift with the hole comes from the cost in total energy of taking an electron from one atom's O 1s, In 3d, Ga 2p or Zn 2p shell and out of the cell, while the valence electrons relax, without spin, and the atoms and the other core electrons are held. That cost less the 1s level's depth is set against its mean over eight O, or two atoms of that metal, drawn at random from the perfect cell, and the difference is added to the initial-state shift. A defect's cell is aligned with the perfect one on the levels of the half of the atoms that lie furthest from the defect. The atoms described are any hydroxyl's O, the nearest metal to any H on metal and, where electrons are trapped, the nearby metal or pair of metals whose spheres gain most s electrons in r²SCAN. Beside an H, those must also match the metals that hold the electrons in our DFT code. If that leaves no O or no metal, the most changed one is added, which is that within 4 Å whose 1s level the defect moves most, up or down. In, Ga and Zn count as bonded to O within 2.65, 2.35 and 2.5 Å, and to H within 2.45, 2.2 and 2.25, and H to O within 1.3.", "film's_making": "The film is modelled by 8 cubic, periodic and stoichiometric cells of 174 atoms, with no surface and no hydrogen of their own. A learned potential cooled each from a melt, at 10 K/ps from 1,900 to 700 K, at no pressure. r²SCAN relaxed the cells to zero pressure, though a cube keeps a shear stress of about 1 GPa, and aged them: it put a vacancy (neutral, and +2) or a proton at each O, or a hydride beside each metal atom, relaxed, undid that and relaxed again, and kept any form that was over 0.04 eV lower with no O–O or metal–metal bond. A wider search can still find lower ones. A sputtered or ALD film isn't made so, and its structure may differ.", "known_errors": "An initial-state shift can have the wrong sign beside a defect: in our first 450 or so defects, r²SCAN's hole added 0.4 to 1.0 eV at a hydroxyl, and took 0.3 to 1.0 eV from a metal with trapped electrons, 0.2 ± 0.1 from a hydride's metal and 0.1 ± 0.2 from an O beside a vacancy. Beside a charged defect that was alone, with no free carriers, the shifts would be roughly 0.2 eV higher for each positive charge and lower for each negative one, which can be 100% of them, and that isn't added. The few drawn atoms leave the zero of the shifts with a hole unsure by about 0.04 eV, or 8% of a shift of 0.5 eV. In five defects' cells, a cutoff of 600 eV or four k-points moved r²SCAN's shifts by at most 0.01 eV, or 2% of their mean size. Between gases, such shifts were within about 5% of those of PySCF with all electrons, though each metal had only two or three gases. No larger cell was tried, and no second code has repeated a film.", "lab_check": "Against hydroxyls' measured O 1s shifts in eight crystalline hydroxides and oxyhydroxides, r²SCAN's were 14% (0.16 eV) off on average, mostly too small, which passes our bar of 25%. LAK's and HSE06's were 12% off. In amorphous InGaZnO₄, ZnGa₂O₄ and ZnAl₂O₄, seven separations of O 1s from a metal's line, less the same in that metal's own oxide, were 92% (0.23 eV) off in r²SCAN, which misses that bar, though the sources themselves scatter by 0.1 to 0.3 eV. The shifts of metal–metal bonds in GaSe and InSe had the right sign and were 33% too small, but are too few for a test. No shift at a vacancy or a hydride was checked.", "series": "XPS shifts: added H atoms in amorphous In–Ga–Zn oxide (In:Ga:Zn = 1:4:1)", "cell": {"name": "cell 4, site 149", "atoms_with_no_defect": "In12 Ga48 Zn12 O102", "side_Å": 12.87, "film's_density_g/cm³": 5.53}, "charge": "+1", "hydrogen_is": "a hydroxyl", "atoms_within_4_Å_of_the_defect_or_described_below,_by_their_numbers_in_this_cell,_xyz_in_Å": "H 174: 0.00 0.00 0.00; O 139: -0.06 -0.35 -0.90; O 75: 1.00 -0.51 1.63; Ga 18: -1.37 -1.75 -1.21; O 104: -2.26 -1.21 0.39; Ga 48: 2.39 -0.90 0.54; Ga 26: -0.40 0.72 -2.49; O 79: 0.69 2.15 -1.75; O 122: -0.65 1.70 2.21; O 149: 2.80 0.29 -0.79; Ga 42: 1.15 1.23 2.62; Ga 29: -3.06 0.48 0.62; O 94: -2.39 2.09 0.09; O 80: -0.07 -3.15 -0.79; O 89: -1.55 -0.73 -2.79; O 171: 2.28 2.28 1.67; Ga 23: 0.85 -1.87 3.01; O 172: 1.16 0.33 -3.48; Ga 12: -2.27 -2.45 1.74; Ga 33: 2.35 1.57 -2.50; Ga 46: -1.46 3.21 1.41; O 99: 2.90 -2.43 -0.44; Ga 44: -1.65 0.75 3.45; Ga 55: 1.59 -3.18 -1.63; O 155: -0.62 -3.03 2.44; O 147: -0.67 -0.74 3.83; Zn 70: 3.54 1.82 0.25", "atoms": [{"line": "O 1s of atom 139", "is": "a hydroxyl's O", "neighbours_(and_how_many_O_each_metal_has)": "Ga at 1.94 Å (5 O), Ga at 1.95 Å (5 O); H at 0.969 Å", "from_the_defect_Å": 0.97, "in_the_perfect_film": "Ga at 1.83 Å (4 O), Ga at 1.88 Å (5 O), Ga at 1.95 Å (5 O)", "moved_from_there_Å": 0.31, "initial-state_shift_in_r²SCAN_eV": 0.29, "of_which_the_change_from_the_perfect_film_eV": 0.68, "shift_with_the_hole_eV": {"r²SCAN": 1.04, "LAK": 1.15, "HSE06": 1.06}}, {"line": "Ga 2p of atom 48", "is": "the most changed metal within 4 Å", "neighbours": "O at 1.81, 1.84, 1.88 and 1.98 Å; nearest metal Zn at 2.82 Å", "from_the_defect_Å": 2.61, "in_the_perfect_film": "O at 1.81, 1.83, 1.84 and 1.94 Å; nearest metal Ga at 3.02 Å", "moved_from_there_Å": 1.0, "initial-state_shift_in_r²SCAN_eV": 0.55, "of_which_the_change_from_the_perfect_film_eV": 0.56, "shift_with_the_hole_eV": {"r²SCAN": 0.48, "LAK": 0.49, "HSE06": 0.48}}], "other_atoms_within_4_Å": {"columns": "the atom (and its neighbours), its distance from the defect in Å, its initial-state shift in r²SCAN, and the change in that from the perfect film, in eV", "rows": ["O 75 (Ga3) 1.97 0.38 0.41", "Ga 18 (5 O) 2.53 0.32 0.16", "O 104 (Ga3) 2.60 0.92 0.04", "Ga 26 (5 O) 2.63 -0.24 0.04", "O 79 (Ga3) 2.85 0.10 0.02", "O 122 (Ga3) 2.86 0.15 0.16", "O 149 (InGa2Zn) 2.93 -0.06 -0.03", "Ga 42 (5 O) 3.11 0.06 0.14", "Ga 29 (4 O) 3.16 0.13 0.03", "O 94 (InGa2) 3.18 -0.46 0.04", "O 80 (Ga3) 3.25 0.99 0.21", "O 89 (InGa2) 3.27 -0.10 0.10", "O 171 (Ga2Zn) 3.63 -0.34 0.05", "Ga 23 (6 O) 3.65 0.09 0.22", "O 172 (Ga3Zn) 3.68 -0.10 0.05", "Ga 12 (4 O) 3.77 0.53 0.05", "Ga 33 (6 O) 3.77 0.04 0.13", "Ga 46 (5 O) 3.79 -0.01 0.06", "O 99 (InGa2Zn) 3.81 0.66 0.19", "Ga 44 (4 O) 3.90 0.13 0.09", "Ga 55 (4 O) 3.91 0.61 0.07", "O 155 (Ga3) 3.94 0.67 0.11", "O 147 (InGa2) 3.96 -0.11 0.12", "Zn 70 (5 O) 3.99 -0.32 0.01"]}, "initial-state_shifts_in_r²SCAN_of_the_cell's_101_O_other_than_a_hydroxyl's": {"mean_change_from_the_perfect_film_of_the_13_within_4_Å_eV": 0.11, "greatest_eV": {"here": 0.99, "at_the_same_sites_in_the_perfect_film": 0.89}, "number_over_+0.8_eV": {"here": 5, "at_the_same_sites_in_the_perfect_film": 3}}, "rough_addition_to_the_shifts_beside_the_defect_if_it_were_alone,_with_no_background_or_free_carriers,_as_a_point_charge_in_the_film's_calculated_static_permittivity_eV": 0.22, "mean_seconds_for_one_hole_on_16_vCPUs,_with_the_last_two_starting_from_r²SCAN's_orbitals": {"the start in PBEsol": 248, "r²SCAN": 424, "LAK": 423, "HSE06": 3124}, "run_times": ["r²SCAN ground state, with core levels and field gradients, in VASP, 2 runs (174 to 175 atoms): 571 to 909 s each on 16 vCPUs (Intel Xeon).", "single points with a core hole in r²SCAN, then LAK, then HSE06, in VASP, 2 runs (175 atoms): 3,484 to 4,957 s each on 16 vCPUs (AMD EPYC).", "LAK ground state, with core levels and field gradients, in VASP (175 atoms): 871 s on 16 vCPUs (AMD EPYC).", "HSE06 ground state, with core levels and field gradients, in VASP (175 atoms): 3,018 s on 16 vCPUs (Intel Xeon)."]}